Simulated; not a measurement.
{"formula": "In2AlN3", "space_group": "Cmc2_1", "property": "point defect", "of": {"defect": "N on Al's site"}, "method": {"name": "HSE06 supercell at one k-point, with the atoms held where r²SCAN left them after a search in PBEsol, and corrected for its size", "program": "VASP 6.6.1, with our DFT code for the band gap and the permittivities, and pydefect 0.10.1 for the correction", "known_error": "This sort of defect wasn't checked systematically, but donors' levels deeper than 0.1 eV were 0.3 eV from measured ones on average, and anion vacancies' 0.5 eV."}, "notes": ["Charges from +2 to −2 were calculated, in a supercell of 72 atoms whose images lie 10.2 Å apart. There, at one mean-value k-point, away from Γ, VASP relaxed 16 defect structures with PBEsol, and then, with r²SCAN, the best at each charge that the defect held. A relaxation stops, often at its first step in the second functional, once it is predicted to gain under 4 meV more in the first or 8 meV in the second, and that gain is counted. One that runs out of steps may have up to 50 meV left. The size correction (after Kumagai and Oba) uses a static permittivity of 10.5 to 12.1 by axis.", "Only the nearest neighbours are listed, so longer bonds may be left out.", "The remaining notes are on the crystal's structure and ground state.", "The gap in r²SCAN is typically 20 to 30% too narrow, by our tests."], "caution": "Some of these results are doubtful; see the notes after them.", "structure": {"cell": {"a": 10.206, "b": 5.874, "c": 5.442}, "sites": [["In", "8b", 0.1619, 0.1736, 0], ["Al", "4a", 0, 0.341, 0.4976], ["N", "4a", 0, 0.3681, 0.1487], ["N", "8b", 0.1512, 0.1817, 0.601]], "relaxed_in": "r²SCAN", "starting_structure": "a calculated one from the Alexandria database"}, "values": {"host_band_gap_eV": 2.06, "stable_charges": [2, 1, 0], "further_charges_may_be_stable": true, "transition_levels": [{"charges": "+2/+1", "above_valence_band_eV": 0.9, "below_conduction_band_eV": 1.16}, {"charges": "+1/0", "above_valence_band_eV": null, "below_conduction_band_eV": null}]}, "ground_state": {"method": "r²SCAN", "program": "our DFT code", "energy_above_hull_meV_per_atom": 12, "magnetic_order": "none"}, "notes_on_the_results": {"notes": ["VASP then ran HSE06 on three of the defect's structures and on the perfect cell, with the atoms held. Those are the states that were stable in r²SCAN or might become so, and the hybrid hasn't tested any other charge. The valence-band top is the perfect cell's highest level, moved by r²SCAN's step from its k-point to the true top, and the gap of 2.1 eV is HSE06's by our DFT code.", "As the Fermi level rises through the gap, the defect's charge goes from +2 to +1, then 0. (+2/+1) lies 0.90 eV above the valence-band top and 1.16 eV below the conduction-band bottom. (+1/0) isn't settled: at a charge of 0, a further electron may well be held like the one before it, but this method can't show by how much. It isn't known whether the defect can turn negative.", "Counting from the valence-band top, the study from r²SCAN's energies, in the same gap, has (+2/+1) at 0.88 eV; (+1/0) not settled.", "At a charge of +2, it has 4 N at 1.53 to 1.63 Å, where Al had 4 N at 1.90 Å. At a charge of +1, with one unpaired electron and 55% of the atoms' spin on one N, it has 3 N at 1.44 Å, where Al had 4 N at 1.90 Å (of which 1 N is now 2.57 Å away), and lies 0.5 Å off the site.", "These further numbers aren't settled. By HSE06's own states, at +2, +1 and 0, (+1/0) lies 0.23 eV inside the conduction band."]}, "run_times": {"this_property": ["Our DFT code, r²SCAN single point (12 atoms, 72 k-points): 8 s on 4 vCPUs (Intel Xeon Platinum 8259CL).", "Our DFT code, HSE06 single point with band energies (12 atoms, 90 k-points, bands at 1 k-point): 50 s on 16 vCPUs (AMD EPYC).", "Our DFT code, r²SCAN single point with band energies (12 atoms, 150 k-points, bands at 4 k-points): 12 s on 4 vCPUs (AMD EPYC).", "Our DFT code, r²SCAN DFPT Γ-point phonons, permittivity and Born charges with their ground state (12 atoms, 144 k-points, 576-point k-mesh for the density and further k-points of its own for the field's response): 8.1 min on 4 vCPUs (Intel Xeon 6975P-C).", "pydefect, finite-size charge corrections, 17 runs: 2 to 5 s each on 4 vCPUs, summing to 40 s.", "Its runs, timed or not, include those on the perfect crystal, and the semilocal search for the defect's structures."]}}